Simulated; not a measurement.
{"formula": "ThO2", "space_group": "Fm-3m", "property": "the volume at which its energy is least, and the bulk modulus", "method": {"name": "AFQMC on the volume, starting from the crystal as relaxed in r²SCAN", "program": "Our DFT code; VASP 6.6.1", "by_quantity": ["bulk modulus: AFQMC, under hydrostatic pressure; in a supercell of 6 atoms, carried to the infinite crystal by the RPA", "volume: AFQMC; in a supercell of 6 atoms, carried to the infinite crystal by the RPA"], "in_general": "Auxiliary-field quantum Monte Carlo (AFQMC), without a constraint, in a supercell of up to 168 electrons, carried to the infinite crystal by Hartree–Fock and the random-phase approximation (RPA). It takes three volumes, without vibrations. For twelve simple crystals its volumes lay 0.9% above the measurements in Goldzak et al. (2022) on average, and r²SCAN's 1.2%. Its bulk moduli missed by 2% (at most 8%), and r²SCAN's by 3%. Our DFT code does the random walk, with harder atomic datasets than a ground state's, at their own cutoff. VASP gives Hartree–Fock and the RPA. Our own scripts choose the supercells, extrapolate in the basis and the k-mesh, and add the parts.", "caveats": ["Our DFT code calculated the energy by auxiliary-field quantum Monte Carlo (AFQMC) at 13.26, 14.65 and 16.19 Å³ per atom, in a supercell of 6 atoms at one k-point, with a basis made from PBEsol's orbitals. VASP carried it to the infinite crystal by the random-phase approximation (RPA) on Hartree–Fock orbitals.", "The errors are judged from the walk's noise, and from our tests on other crystals against measurements and in larger supercells."]}, "notes": ["Our DFT code calculated the energy by auxiliary-field quantum Monte Carlo (AFQMC) at 13.26, 14.65 and 16.19 Å³ per atom, in a supercell of 6 atoms at one k-point, with a basis made from PBEsol's orbitals. VASP carried it to the infinite crystal by the random-phase approximation (RPA) on Hartree–Fock orbitals.", "The errors are judged from the walk's noise, and from our tests on other crystals against measurements and in larger supercells. The curve's shape is r²SCAN's: the volume takes only its slope from AFQMC, and the bulk modulus its curvature too."], "caution": "Some of these results are doubtful; see the notes after them.", "values": {"volume_by_AFQMC_in_Å³_per_atom": 14.72, "correction_by_AFQMC_to_the_volume_in_%": 0.5, "bulk_modulus_by_AFQMC_in_GPa": 196}, "structure": {"cell": {"a": 5.602}, "sites": [["Th", "4a", 0, 0, 0], ["O", "8c", 0.25, 0.25, 0.25]], "relaxed_in": "r²SCAN", "starting_structure": "a measured one from the Crystallography Open Database"}, "notes_on_the_results": {"notes": ["Volume by AFQMC: 14.72 ± 0.21 Å³ per atom, with the atoms at rest, which is 0.5% larger than r²SCAN's 14.65. That makes a = 5.611 ± 0.027 Å. The difference is no more than the error, so it doesn't settle which volume is the larger.", "Bulk modulus by AFQMC: 196 ± 14 GPa, at that volume. On the same path r²SCAN gives 199 GPa, at its own volume.", "From the smallest volume to the largest, AFQMC's energy changes by −31 meV per atom, and r²SCAN's by −13. Of AFQMC's, Hartree–Fock gives −164, the RPA's correlation 175 and the walk −41.", "Found in the same way, and set against r²SCAN's, the volume with Hartree–Fock alone is about 4% larger, and with the RPA on Hartree–Fock orbitals it is about 1% smaller.", "VASP has no atomic dataset for Th that is made for empty states. In our tests of the RPA with its ordinary ones for Lu and Th, two programs differed more than usual, and the error allows for that."], "on_the_method": {"caveats": ["VASP has no atomic dataset for Th that is made for empty states. In our tests of the RPA with its ordinary ones for Lu and Th, two programs differed more than usual, and the error allows for that."], "uncertainty_of_the_calculation": {"bulk modulus": "14 GPa", "volume": "0.21 Å³ per atom"}}}, "run_times": {"this_calculation": ["Our DFT code, PBEsol ground state (3 atoms, 80 k-points): 2 s on 4 vCPUs (Intel Xeon).", "Our DFT code, r²SCAN relaxation in a fixed cell, 3 runs (3 atoms, 1,024 k-points, 1 step): 3 to 6 s each on 4 vCPUs, summing to 14 s.", "Our DFT code, free-projection AFQMC energy with its PBEsol orbitals, 3 runs (6 atoms, 1 k-point, 44 correlated electrons, 143 orbitals): from 3.7 min (statistical error of 1.0 meV per atom) to 3.9 min (statistical error of 1.2 meV per atom) on 16 vCPUs, summing to 11 min."]}}